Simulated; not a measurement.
{"formula": "PbVSbO6", "space_group": "P312", "property": "point defect", "of": {"defect": "Pb vacancy"}, "method": {"name": "r²SCAN supercell at one k-point, searched from several starting structures in PBEsol, corrected for its size, and set against HSE06's band edges", "program": "VASP 6.6.1, with our DFT code for the band edges and the permittivity, and pydefect 0.10.1 for the correction"}, "notes": ["Charges from +2 to −2 were calculated, in a supercell of 72 atoms whose images lie 10.4 Å apart. There, at one mean-value k-point, away from Γ, VASP relaxed 18 defect structures with PBEsol, and then, with r²SCAN, the best at each charge that the defect held. A relaxation stops, often at its first step in the second functional, once it is predicted to gain under 4 meV more in the first or 8 meV in the second, and that gain is counted. One that runs out of steps may have up to 50 meV left. The size correction (after Kumagai and Oba) uses a static permittivity taken as 36 to over 200 by axis. In our DFT code's perturbation theory with r²SCAN a polar vibration is imaginary, at 93i cm⁻¹, so the crystal has no static permittivity of its own, and that vibration is taken as real and very soft.", "At a charge of 0 or above, the vacancy's holes can bond the anions around it in many ways. So further starting structures brought those anions together, or moved one towards the empty site. The most promising new structures, if any, were also relaxed in r²SCAN, and count where it finds them clearly lower. A still lower one isn't ruled out."], "caution": "Some of these results are doubtful; see the notes after them.", "values": {"host_band_gap_eV": 1.61, "stable_charges": [2, -2], "further_charges_may_be_stable": true, "transition_levels": [{"charges": "+2/-2", "above_valence_band_eV": 0.33, "below_conduction_band_eV": 1.28}], "formation_energy_with_fermi_level_at_valence_band_top_eV": {"+2": 2.14, "0": 3.01, "-2": 3.44}, "formation_energy_with_fermi_level_in_mid_gap_eV": 1.83, "growth_for_these_energies": {"favours_the_defect": "most", "chemical_potentials_from_elements_at_0_K_eV": {"Pb": -2.3}, "in_equilibrium_with": ["the phases into which the crystal would decompose, in its place", "O₂ gas at 1000 K and 1 bar", "solid V₂O₅ from our own calculations", "solid Pb₂V₂O₇ from the Materials Project"]}, "opposite_growth": {"chemical_potentials_from_elements_at_0_K_eV": {"Pb": -2.18}, "in_equilibrium_with": ["the phases into which the crystal would decompose, in its place", "solid PbSb₂O₆ from the Materials Project", "solid V₂O₅ from our own calculations", "solid Pb₂V₂O₇ from the Materials Project", "solid V₇Sb₃O₂₄ (structure by analogy)"], "adds_to_formation_energy_eV": 0.12}}, "structure": {"cell": {"a": 5.18, "c": 5.3}, "sites": [["Pb", "1a", 0, 0, 0], ["V", "1d", "1/3", "2/3", 0.5], ["Sb", "1f", "2/3", "1/3", 0.5], ["O", "6l", 0.0142, 0.3948, 0.7035]], "relaxed_in": "r²SCAN", "starting_structure": "a calculated one from the Alexandria database"}, "ground_state": {"method": "r²SCAN", "program": "our DFT code", "energy_above_hull_meV_per_atom": 75, "magnetic_order": "none"}, "notes_on_the_results": {"notes": ["The perfect crystal gains by a distortion that a defect or a carrier set off in another calculation, so it is probably unstable at 0 K, and these numbers are for the undistorted form.", "Aligned by the mean electrostatic potential, HSE06's valence-band top lies 0.45 eV below r²SCAN's, and its conduction-band bottom 0.43 eV above r²SCAN's, whose gap is 0.74 eV with the supercell's settings. These values leave out spin–orbit coupling, which narrows the ground state's gap by 0.02 eV. Unless it is said below, a deep level stays put while those edges move, so its depth changes by that edge's shift.", "The level (+2/−2) is where those two charges cross, but the charge +1 may be stable between them, since its electron might trap itself in so polar a crystal, and no distortion that would trap it was calculated. Whatever that state's energy, the charges +2 and 0 cross 0.43 eV above the valence-band top and 1.18 eV below the conduction-band bottom. The charge of −2 may not be stable at all, since the state at a charge of +1 may lie lower.", "At a charge of −2, its 6 nearest O (at first 2.55 Å away) move about 0.05 Å outwards. At a charge of +2, its 6 nearest O (at first 2.55 Å away) move about 0.15 Å outwards.", "These energies put the crystal 75 meV per atom above its competing phases of other formulas, so it is taken as level with them, which narrows the chemical potentials' range or fixes them.", "These further numbers aren't settled. By r²SCAN's own states, at +2, +1, 0 and −2, (+2/−2) lies 0.33 eV above the valence-band top, and (+2/+1) lies 0.29 eV inside the conduction band.", "O₂ is taken as no richer than at 1000 K and 1 bar, and all else is at 0 K. No growth is in equilibrium with so unstable a crystal. Its own atoms' chemical potentials are on average 0.07 eV higher than those that are used, and one element's may be many times that, which would shift the formation energies, but not the levels.", "The remaining notes are on the crystal's structure and ground state.", "At its size, the gap in r²SCAN is typically 20 to 40% too narrow, by our tests, and can be under half the real one."], "on_the_method": {"known_error": "This sort of defect wasn't checked systematically, but donors' levels deeper than 0.1 eV were 0.4 eV from measured ones on average, and anion vacancies' 0.6 eV; formation energies were 0.5 eV off for Schottky and Frenkel pairs, nearly all in halides, and a like calculation of neutral oxygen vacancies was 0.8 eV off."}}, "run_times": {"this_property": ["Our DFT code, r²SCAN single point (9 atoms, 81 k-points): 8 s on 4 vCPUs (Intel Xeon).", "Our DFT code, HSE06 single point with band energies (9 atoms, 135 k-points, bands at 4 k-points): 71 s on 16 vCPUs (AMD EPYC).", "Our DFT code, r²SCAN single point with band energies (9 atoms, 6×6×6 k-mesh, bands at 4 k-points): 6 s on 4 vCPUs (Intel Xeon).", "Our DFT code, r²SCAN DFPT Γ-point phonons, permittivity and Born charges with their ground state (9 atoms, 7×7×7 k-mesh, further k-points of its own for the field's response): 28 s on 16 vCPUs (AMD EPYC).", "pydefect, finite-size charge corrections, 16 runs: 2 to 4 s each on 4 vCPUs, summing to 42 s.", "Its runs, timed or not, include those on the perfect crystal, and any on an element, but not those behind its hull of competing phases."]}}